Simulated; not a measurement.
{"formula": "MgGa2Se2S2", "space_group": "R-3m", "property": "point defect", "of": {"defect": "Zn on Ga's site"}, "method": {"name": "r²SCAN+rVV10 supercell at one k-point, searched from several starting structures in PBEsol, corrected for its size, and set against HSE06's band edges", "program": "VASP 6.6.1, with our DFT code for the band edges and the permittivity, and pydefect 0.10.1 for the correction", "known_error": "Twenty-four acceptors' levels were 0.26 eV from measured ones on average, and mostly too deep, and localised holes were up to 0.8 eV too deep; formation energies were 0.5 eV off for Schottky and Frenkel pairs, nearly all in halides, and a like calculation of neutral oxygen vacancies was 0.8 eV off."}, "notes": ["Charges from +1 to −1 were calculated, in a supercell of 49 atoms whose images lie 10.1 Å apart. There, at one mean-value k-point, away from Γ, VASP relaxed ten defect structures with PBEsol, and then, with r²SCAN+rVV10, the best at each charge that the defect held. A relaxation stops, often at its first step in the second functional, once it is predicted to gain under 4 meV more in the first or 8 meV in the second, and that gain is counted. One that runs out of steps may have up to 50 meV left. The size correction (after Kumagai and Oba) uses a static permittivity of 6.6 to 10.4 by axis.", "The remaining notes are on the crystal's structure and ground state.", "The gap in r²SCAN+rVV10 is typically 20 to 30% too narrow, by our tests."], "caution": "Some of these results are doubtful; see the notes after them.", "values": {"host_band_gap_eV": 2.38, "stable_charges": [1, 0, -1], "transition_levels": [{"charges": "+1/0", "above_valence_band_eV": 0.5, "below_conduction_band_eV": 1.88}, {"charges": "0/-1", "above_valence_band_eV": 0.66, "below_conduction_band_eV": 1.72, "kind": "hole localised at the defect"}], "formation_energy_with_fermi_level_at_valence_band_top_eV": {"+1": 0.34, "0": 0.84, "-1": 1.5}, "formation_energy_with_fermi_level_in_mid_gap_eV": 0.31, "growth_for_these_energies": {"favours_the_defect": "most", "chemical_potentials_from_elements_at_0_K_eV": {"Zn": -1.69, "Ga": -1.81}, "in_equilibrium_with": ["elemental Se", "solid MgS from the Materials Project", "solid ZnS from the Materials Project", "solid ZnGa₂Se₄ from the Materials Project"]}, "unpaired_electrons": {"+1": 0, "0": 1, "-1": 0}}, "structure": {"cell": {"a": 3.806, "c": 37.604}, "sites": [["Mg", "3a", 0, 0, 0], ["Ga", "6c", 0, 0, 0.2401], ["Se", "6c", 0, 0, 0.1227], ["S", "6c", 0, 0, 0.2982]], "relaxed_in": "r²SCAN+rVV10", "starting_structure": "a calculated one, made by putting other elements into a structure from the Materials Project or the Crystallography Open Database and relaxing it with the learned potential PET-OMat"}, "ground_state": {"method": "r²SCAN+rVV10", "program": "our DFT code", "energy_above_hull_meV_per_atom": 0, "magnetic_order": "none"}, "notes_on_the_results": {"notes": ["Aligned by the mean electrostatic potential, HSE06's valence-band top lies 0.36 eV below r²SCAN+rVV10's, and its conduction-band bottom 0.21 eV above r²SCAN+rVV10's, whose gap is 1.81 eV with the supercell's settings. Unless it is said below, a deep level stays put while those edges move, so its depth changes by that edge's shift.", "At the level (0/−1) the hole is localised on a single S (one with 3 Mg and 1 Zn neighbours). Its energy is taken from the orbital that it empties, in the distorted cell with that orbital filled, since r²SCAN would spread it out, and moves with the valence-band top from r²SCAN to HSE06. In our tests holes that spread this far over their neighbours came out 0.2 to 0.3 eV too deep in a cell of the usual size.", "At a charge of −1, it has 1 S at 2.21 Å and 3 Se at 2.50 Å, where Ga had 1 S at 2.18 Å and 3 Se at 2.46 Å. At a charge of +1, it has 1 S at 2.34 Å and 3 Se at 2.45 Å, where Ga had 1 S at 2.18 Å and 3 Se at 2.46 Å, and lies 0.3 Å off the site, and 2 S atoms have moved 0.9 Å off their sites, and two S have formed a bond of 2.12 Å. At a charge of 0 the defect has the localised hole. 49% of its orbital is on one S, with 16% in all on two more S nearby. The first S's bond to Zn, of 2.21 Å, lengthens by 0.03 Å, and its 3 bonds to Mg, of 2.49 Å, lengthen by between 0.06 and 0.25 Å.", "The following capture's numbers are only for information, and aren't settled, since the carrier is loosely trapped, and in GaN such a one's emission came out 0.8 eV too low. At a charge of 0 the defect can capture an electron from the conduction-band bottom, which frees 1.72 eV. The atoms then move, by 2.1 amu^½ Å in mass-weighted distance, and give 0.47 eV to phonons, so the emission peaks at 1.25 eV. Of that relaxation, 0.18 eV is the correction for the cell's size, mostly for the ions' polarisation beyond it. The motion and its forces are only those within the cell. By the forces that set off that motion, the phonons' mean energy is 32 meV, and so the Huang–Rhys factor is 15. That makes the band 0.29 eV wide at half its height in the cold, and 0.39 eV at 300 K. The two states' parabolas cross 0.82 eV up, which is the classical barrier to capture without light. Any error in HSE06's gap passes into these energies.", "With the Fermi level less than 0.88 eV below the conduction-band bottom its energy is below zero, so it would form until it had pushed the Fermi level back.", "The charge 0 is stable by only 0.08 eV, which is within this method's error, so it may not be stable at all. This Zn has no valence electron left to give once the defect's charge is −1, so at +1 the further holes are on the host's atoms. Only the nearest neighbours are listed, so longer bonds may be left out."]}, "run_times": {"this_property": ["Our DFT code, r²SCAN single point, 2 runs (7 atoms): 6 s (100 k-points) and 8 s (256 k-points) on 4 vCPUs (AMD EPYC).", "Our DFT code, r²SCAN single point with band energies, 2 runs (7 atoms, 100 k-points): 6 s (bands at 3 k-points) and 10 s (bands at 59 k-points) on 4 vCPUs (AMD EPYC).", "Our DFT code, HSE06 single point with band energies (7 atoms, 100 k-points, bands at 2 k-points): 6.7 min on 16 vCPUs (AMD EPYC).", "Our DFT code, r²SCAN single point with band energies (7 atoms, 128 k-points, bands at 4 k-points): 10 s on 4 vCPUs (Intel Xeon).", "Our DFT code, r²SCAN DFPT Γ-point phonons, permittivity and Born charges with their ground state (7 atoms, 98 k-points, further k-points of its own for the field's response): 14 s on 16 vCPUs (AMD EPYC).", "pydefect, finite-size charge corrections, 16 runs: 2 to 3 s each on 4 vCPUs (AMD EPYC), summing to 35 s.", "Its runs, timed or not, include those on the perfect crystal, and any on an element, but not those behind its hull of competing phases."]}}